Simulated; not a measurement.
{"formula": "SnBiAs2", "space_group": "R3m", "property": "optical response and colour of a metal", "method": {"name": "r²SCAN+rVV10", "program": "dft", "known_error": "In our tests on 21 metals, its reflectance near 633 nm missed the measured one by 4 percentage points in the median, but by 19 to 28 in copper, TiN and AuAl₂, and in an earlier test by 38 in VN."}, "notes": ["The spectrum is that of independent particles, without local fields or spin–orbit coupling. The free electrons' damping isn't calculated, but taken as 0.1 eV. The transitions between bands are smeared by 0.1 eV, and their lifetimes, which would smooth peaks and dips, are left out.", "A reflectance is a flat surface's at normal incidence, and the colour is that of its mirror reflection in daylight. They and ε are means over polarisations. The film is free-standing and has that mean ε, and the sunlight is AM1.5G. The sphere is far smaller than the wavelength, and a value for a range is a mean over photon energy.", "The lowest plasmon is taken as the first energy at which ε₁ rises through zero with an ε₂ under 2, or under 5 if that zero is sharp. The strongest peak of energy loss can lie far higher. Over 8 eV ε₁ often grazes zero, so the plasmon can be many eV wide, and another zero could have counted. Its energy hasn't been tested against measurement."], "structure": {"cell": {"a": 4.009, "c": 23.02}, "sites": [["Sn", "3a", 0, 0, 0], ["Bi", "3a", 0, 0, 0.167], ["As", "3a", 0, 0, 0.5693], ["As", "3a", 0, 0, 0.7288]], "relaxed_in": "r²SCAN+rVV10", "starting_structure": "a calculated one from the Alexandria database"}, "values": {"unscreened_plasma_energy_of_free_electrons_eV": 4.83, "least_unscreened_plasma_energy_over_polarisations_eV": 4.25, "polarisation_of_plasmon_and_onset": "along c", "lowest_plasmon_eV": 15.9, "interband_onset_eV": null, "reflectance_percent": {"450 nm": 60, "550 nm": 55, "633 nm": 55, "650 nm": 56}, "permittivity_at_633_nm": {"ε1": 3.4, "ε2": 27}, "interband_ε2": {"0.5 eV": 24, "0.75 eV": 29, "1 eV": 32, "1.25 eV": 25, "1.5 eV": 21, "2 eV": 25, "3 eV": 24, "5 eV": 7.3}, "colour_CIELAB": {"L*": 80, "a*": 0, "b*": -4, "C*": 4}, "sunlight_absorbed_by_an_opaque_piece_percent": 42, "daylight_through_a_10_nm_film_percent": 16, "width_of_hyperbolic_range_eV": 0.0, "absorption_of_a_small_sphere_in_water_um2_per_um3": {"400 to 700 nm": 9.2, "700 to 1350 nm": 4.7}, "mean_interband_ε2_from_800_to_2500_nm": 27}, "ground_state": {"method": "r²SCAN+rVV10", "program": "dft", "energy_above_hull_meV_per_atom": 117, "magnetic_order": "none"}, "notes_on_the_results": {"notes": ["The free electrons' plasma energy is 4.83 eV (4.2 across c and 5.8 along c). The plasmon is given for light polarised along c, where the crystal conducts best. That polarisation's ε₁ first rises through zero at 1.48 eV, but with an ε₂ of 19 that is too damped to count as a plasmon. The lowest zero that is sharp, or has little loss, is the plasmon at 15.90 eV.", "Up to 8 eV, the mean ε₂ of the transitions between bands has local peaks of 34 at 0.9 eV, 31 at 1.8 eV and 31 at 2.5 eV. For light polarised along c, the ε₂ of the transitions between bands is already over 1 at 0.3 eV, the lowest energy that is looked at, so no onset is given. A clear window, in which it stays under 1 just above the plasmon, is looked for only where the plasmon lies under 5 eV.", "At 633 nm, by axis, ε is 6.5 + 21i across c and −2.8 + 39i along c. Depending on the polarisation, it reflects 50% across c and 65% along c, a contrast of 15 points.", "Between 0.5 and 5 eV, a small sphere of it in water absorbs with its most prominent peak at 1.51 eV, where its cross-section for each volume is 6.3 μm² per μm³ and ε is 2.8 + 18i for the polarisation that absorbs most. By 5 eV that cross-section has risen further, to 64. The sphere's plasmon needs ε₁ near −3.5 and a small ε₂.", "From 1.91 eV to 2.95 eV, ε₁ is negative for one polarisation and positive for another, and that is the widest of several such stretches. But to count as hyperbolic it has to be larger in size than ε₂ in both, and no such range is 0.05 eV wide. Within that stretch it comes nearest at 2.47 eV, where ε is 6.1 + 29i across c and −6.8 + 34i along c."]}, "run_times": {"this_property": ["r²SCAN+rVV10 single point with independent-particle optics (4 atoms, 578 k-points, 289-point k-mesh for the optics, 60 bands, k·p interpolation between the k-points): 49 s on 4 vCPUs (Intel Xeon)."]}}